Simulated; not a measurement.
{"formula": "CaNi3Si2", "space_group": "P6/mmm", "property": "relaxed structure and formation energy", "method": {"name": "r²SCAN", "program": "dft", "known_error": "On alloys and other crystals with few anions or none in our tests, it missed measured formation enthalpies by 0.05 eV per atom and volumes by 1.5% on average. Its competing phases and elements may have used any of our builds. Put on one zero, their energies agreed within 0.13 meV per atom in nine of ten, but about one magnetic run in fifty ended in another state."}, "notes": ["A learned potential took the relaxation's first steps, and DFT finished it. No distortion of lower symmetry was looked for, except any that an order of spins or orbitals brings, so the crystal may be unstable against one.", "The hull is built from a list of measured and predicted phases of these elements, in the same method. Most of those were relaxed by a learned potential and then loosely by DFT, which in a few left the potential's cell as it was.", "In our tests the cohesive energies of 22 transition metals missed by 0.4 eV per atom on average, and a compound carries its elements' errors in proportion.", "The states at the Fermi level are averaged over about 0.1 eV.", "The formation energy is relative to fcc Ca, ferromagnetic fcc Ni and diamond Si."], "structure": {"cell": {"a": 5.174, "c": 3.57}, "sites": [["Ca", "1a", 0, 0, 0], ["Ni", "3g", 0.5, 0, 0.5], ["Si", "2c", "1/3", "2/3", 0]], "relaxed_in": "r²SCAN", "before_relaxation": {"source": "a calculated one from the Alexandria database", "space_group": "P6/mmm", "cell": {"a": 5.213, "c": 3.61}, "sites": [["Ca", "1a", 0, 0, 0], ["Ni", "3g", 0.5, 0, 0.5], ["Si", "2c", "1/3", "2/3", 0]]}}, "values": {"formation_energy_eV_per_atom": -0.593, "energy_above_hull_meV_per_atom": 21, "cohesive_energy_eV_per_atom": 4.82, "band_gap_eV": 0.0, "states_at_fermi_level_per_eV_per_atom": 0.66, "unenhanced_sommerfeld_coefficient_mJ_per_K2_per_mol_of_atoms": 1.55, "density_g_per_cm3": 5.46, "volume_Å3_per_atom": 13.79, "magnetic_order": "none", "dimensions_of_bonding": 3, "is_polar": false, "nearest_neighbours_Å": {"Ni–Si": 2.33, "Ca–Si": 2.99}, "neighbours": {"Ca": "6 Si at 2.99 Å, 12 Ni at 3.14 Å and 2 Ca at 3.57 Å", "Ni": "4 Si at 2.33 Å, 4 Ni at 2.59 Å and 4 Ca at 3.14 Å", "Si": "6 Ni at 2.33 Å, 3 Si at 2.99 Å and 3 Ca at 2.99 Å"}, "lowest_mixture_of_other_formulas": [{"formula": "CaNi5Si3", "space_group": "Cmcm", "share_of_atoms": 0.5, "formation_energy_eV_per_atom": -0.601, "structure_is_from": "Alexandria"}, {"formula": "CaNi2Si2", "space_group": "I4/mmm", "share_of_atoms": 0.278, "formation_energy_eV_per_atom": -0.653, "structure_is_from": "the Materials Project"}, {"formula": "CaNi2Si", "space_group": "P6_3/mmc", "share_of_atoms": 0.222, "formation_energy_eV_per_atom": -0.546, "structure_is_from": "the Materials Project"}], "energy_above_that_mixture_meV_per_atom": 11}, "notes_on_the_results": {"notes": ["The crystal lies 21 meV per atom above another structure of this formula, one from our own calculations in space group Imma. That structure has a formation energy of −0.614 eV per atom and 13.8 Å³ per atom, and is listed with 12 atoms in its primitive cell. On its own mesh of k-points, that structure's gap is zero in r²SCAN.", "The relaxed crystal is itself among the listed phases, one from Alexandria.", "No lower state came from starting with parallel or opposed spins."]}, "run_times": {"relaxation_and_ground_state": ["The learned potential PET-OMat, first guess at the structure, which DFT may not use (6 atoms): 9 s on 4 vCPUs (AMD EPYC).", "r²SCAN single point, 12 runs: from 4 s (6 atoms, 175 k-points, spin-polarised) to 42 s (12 atoms, 240 k-points, spin-polarised, light settings) on 4 vCPUs, summing to 2.6 min.", "r²SCAN relaxation, 2 runs (6 atoms, 6 steps): 10 s (490 k-points) and 17 s (1,400 k-points) on 4 vCPUs (Intel Xeon).", "r²SCAN single point with band energies (6 atoms, 704 k-points, bands at 230 k-points): 7 s on 4 vCPUs (Intel Xeon 6975P-C).", "Together these used 13 vCPU-minutes."]}}